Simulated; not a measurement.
{"material": "amorphous La₀.₉Zr₀.₁O₁.₅₅ on 4H-SiC", "family": "amorphous insulators on GaN and silicon carbide", "design": {"channel": "4H-SiC", "host": "La", "guest": "Zr", "share": 0.1, "nitrogen": 0}, "what": "one periodic stack of amorphous La₀.₉Zr₀.₁O₁.₅₅ and 4H-SiC(0001), with two interfaces", "formula": "La30Zr3C120H24O63Si120", "method": "Quenched from the melt with the learned potential PET-MAD, and partly relaxed in r²SCAN with the channel's inner planes held. The barriers use this stack's line-up, HSE06 edges for the channel, and dielectric-dependent PBE0 edges for the vibrating glass. The channel is two mirrored halves, whose backs are capped with hydrogen and face each other across a gap.", "check_against_measurements": {"summary": "Barriers for holes were compared with 18 photoemission values from three groups, mostly of simple oxides on GaN. A change of insulator within one group's values was 0.63 eV off, against 1.03 eV for predicting no change, but among the metal oxides alone it was hardly better than predicting no change. Barriers for electrons failed the same check (1.6 eV off, no better than no change), and oxynitrides, the interface's own dipole and the other properties are unchecked.", "properties": {"barrier for holes": {"bar": "missed, with an error in a change of 0.63 eV, where 0.5 was allowed and predicting no change gives 1.03", "least_change_taken_as_resolved": "0.65 eV"}}, "failed": {"barrier for electrons": "an error in a change of 1.63 eV, against a bar of 0.50 and 1.60 for predicting no change"}}, "known_limit": "Against 12 measured cases on GaN and SiC, ten of this method's conduction edges were within about 0.8 eV, as often high as low. MgO's was about 3 eV too low, and that of an oxide of Al and Ti 1.5 eV too high. So a change in the barrier for electrons between insulators was no better than predicting none.", "caveats": ["By our own rule, a cell is partly crystallised if its cations' strongest Bragg peak is over half a perfect crystal's. Glassy ones have 0.15 to 0.4 of it, and some lie between.", "The hybrid's gaps of these glasses can miss those of real films by about 2 eV either way. Silica's is 9.9 eV against a measured 8.9 (Afanas'ev and Stesmans, 2000), and MgO's barriers on GaN are 2.3 eV for holes and 0.1 for electrons, against a measured 1.2 and 2.8 (Supardan and colleagues, 2019)."], "quench_ps": 13.8, "partly_crystallised": false, "strongest_bragg_peak_of_the_cations": 0.457, "barriers_ev": {"electrons": 0.161, "holes": 1.815}, "r2scan_gap_at_one_k_point_ev": 1.676, "largest_force_left_ev_angstrom": 0.282, "structure_from_learned_potential": {"lattice_angstrom": [[9.228, 5.328, 0.0], [-9.228, 5.328, 0.0], [0.0, 0.0, 46.392]], "sites_fractional": [["Si", 0.0014, 0.4978, 0.5905], ["Si", 0.1697, 0.8303, 0.5903], ["Si", 0.9973, 0.0022, 0.5913], ["Si", 0.1684, 0.3343, 0.5917], ["Si", 0.3334, 0.6669, 0.5866], ["Si", 0.3216, 0.1552, 0.5899], ["Si", 0.5015, 0.5048, 0.5921], ["Si", 0.6648, 0.836, 0.5923], ["Si", 0.4949, 0.9996, 0.5894], ["Si", 0.6601, 0.3309, 0.5924], ["Si", 0.8354, 0.6689, 0.5935], ["Si", 0.8293, 0.1669, 0.5918], ["C", 0.1647, 0.6636, 0.5757], ["C", 0.3301, 0.9966, 0.5754], ["C", 0.1626, 0.167, 0.5767], ["C", 0.3343, 0.4993, 0.5769], ["C", 0.5001, 0.8344, 0.5765], ["C", 0.4939, 0.3315, 0.5787], ["C", 0.6688, 0.6693, 0.5785], ["C", 0.8302, 0.0007, 0.5776], ["C", 0.6642, 0.1678, 0.5773], ["C", 0.8316, 0.4993, 0.5789], ["C", 0.001, 0.8341, 0.5784], ["C", 0.9996, 0.3311, 0.5775], ["Si", 0.1664, 0.6662, 0.5357], ["Si", 0.3326, 0.9995, 0.5358], ["Si", 0.1656, 0.1668, 0.5365], ["Si", 0.3336, 0.4996, 0.5363], ["Si", 0.5003, 0.8334, 0.536], ["Si", 0.499, 0.3331, 0.5373], ["Si", 0.6676, 0.6673, 0.5373], ["Si", 0.8327, 0.0001, 0.537], ["Si", 0.6666, 0.1674, 0.5367], ["Si", 0.8327, 0.4999, 0.5374], ["Si", 0.9998, 0.8334, 0.5372], ["Si", 0.9997, 0.3324, 0.5368], ["C", 0.1667, 0.5, 0.523], ["C", 0.3333, 0.8333, 0.523], ["C", 0.1667, 1.0, 0.523], ["C", 0.3333, 0.3333, 0.523], ["C", 0.5, 0.6667, 0.523], ["C", 0.5, 0.1667, 0.523], ["C", 0.6667, 0.5, 0.523], ["C", 0.8333, 0.8333, 0.523], ["C", 0.6667, 1.0, 0.523], ["C", 0.8333, 0.3333, 0.523], ["C", 0.0, 0.6667, 0.523], ["C", 0.0, 0.1667, 0.523], ["Si", 0.1667, 0.5, 0.4822], ["Si", 0.3333, 0.8333, 0.4822], ["Si", 0.1667, 1.0, 0.4822], ["Si", 0.3333, 0.3333, 0.4822], ["Si", 0.5, 0.6667, 0.4822], ["Si", 0.5, 0.1667, 0.4822], ["Si", 0.6667, 0.5, 0.4822], ["Si", 0.8333, 0.8333, 0.4822], ["Si", 0.6667, 1.0, 0.4822], ["Si", 0.8333, 0.3333, 0.4822], ["Si", 0.0, 0.6667, 0.4822], ["Si", 0.0, 0.1667, 0.4822], ["C", 0.1667, 0.6667, 0.4686], ["C", 0.3333, 0.0, 0.4686], ["C", 0.1667, 0.1667, 0.4686], ["C", 0.3333, 0.5, 0.4686], ["C", 0.5, 0.8333, 0.4686], ["C", 0.5, 0.3333, 0.4686], ["C", 0.6667, 0.6667, 0.4686], ["C", 0.8333, 0.0, 0.4686], ["C", 0.6667, 0.1667, 0.4686], ["C", 0.8333, 0.5, 0.4686], ["C", 0.0, 0.8333, 0.4686], ["C", 0.0, 0.3333, 0.4686], ["Si", 0.1667, 0.6667, 0.4279], ["Si", 0.3333, 0.0, 0.4279], ["Si", 0.1667, 0.1667, 0.4279], ["Si", 0.3333, 0.5, 0.4279], ["Si", 0.5, 0.8333, 0.4279], ["Si", 0.5, 0.3333, 0.4279], ["Si", 0.6667, 0.6667, 0.4279], ["Si", 0.8333, 0.0, 0.4279], ["Si", 0.6667, 0.1667, 0.4279], ["Si", 0.8333, 0.5, 0.4279], ["Si", 0.0, 0.8333, 0.4279], ["Si", 0.0, 0.3333, 0.4279], ["C", 1.0, 0.5, 0.4144], ["C", 0.1667, 0.8333, 0.4144], ["C", 0.0, 0.0, 0.4144], ["C", 0.1667, 0.3333, 0.4144], ["C", 0.3333, 0.6667, 0.4144], ["C", 0.3333, 0.1667, 0.4144], ["C", 0.5, 0.5, 0.4144], ["C", 0.6667, 0.8333, 0.4144], ["C", 0.5, 1.0, 0.4144], ["C", 0.6667, 0.3333, 0.4144], ["C", 0.8333, 0.6667, 0.4144], ["C", 0.8333, 0.1667, 0.4144], ["Si", 1.0, 0.5, 0.3736], ["Si", 0.1667, 0.8333, 0.3736], ["Si", 0.0, 0.0, 0.3736], ["Si", 0.1667, 0.3333, 0.3736], ["Si", 0.3333, 0.6667, 0.3736], ["Si", 0.3333, 0.1667, 0.3736], ["Si", 0.5, 0.5, 0.3736], ["Si", 0.6667, 0.8333, 0.3736], ["Si", 0.5, 1.0, 0.3736], ["Si", 0.6667, 0.3333, 0.3736], ["Si", 0.8333, 0.6667, 0.3736], ["Si", 0.8333, 0.1667, 0.3736], ["C", 0.1667, 0.6667, 0.36], ["C", 0.3333, 0.0, 0.36], ["C", 0.1667, 0.1667, 0.36], ["C", 0.3333, 0.5, 0.36], ["C", 0.5, 0.8333, 0.36], ["C", 0.5, 0.3333, 0.36], ["C", 0.6667, 0.6667, 0.36], ["C", 0.8333, 0.0, 0.36], ["C", 0.6667, 0.1667, 0.36], ["C", 0.8333, 0.5, 0.36], ["C", 0.0, 0.8333, 0.36], ["C", 0.0, 0.3333, 0.36], ["H", 0.1667, 0.6667, 0.337], ["H", 0.3333, 0.0, 0.337], ["H", 0.1667, 0.1667, 0.337], ["H", 0.3333, 0.5, 0.337], ["H", 0.5, 0.8333, 0.337], ["H", 0.5, 0.3333, 0.337], ["H", 0.6667, 0.6667, 0.337], ["H", 0.8333, 0.0, 0.337], ["H", 0.6667, 0.1667, 0.337], ["H", 0.8333, 0.5, 0.337], ["H", 0.0, 0.8333, 0.337], ["H", 0.0, 0.3333, 0.337], ["Si", 0.9977, 0.5027, 0.9985], ["Si", 0.1676, 0.8373, 0.9976], ["Si", 1.0, 0.0009, 0.0064], ["Si", 0.1698, 0.3421, 1.0], ["Si", 0.3346, 0.671, 0.0006], ["Si", 0.3342, 0.1704, 0.9969], ["Si", 0.5005, 0.5105, 0.999], ["Si", 0.6784, 0.8395, 0.0013], ["Si", 0.505, 0.001, 0.9975], ["Si", 0.6668, 0.3361, 0.9982], ["Si", 0.8279, 0.6645, 1.0], ["Si", 0.8389, 0.1703, 0.9996], ["C", 0.1654, 0.6704, 0.0127], ["C", 0.3362, 0.0036, 0.0113], ["C", 0.1698, 0.1715, 0.013], ["C", 0.3341, 0.5044, 0.0142], ["C", 0.5055, 0.837, 0.0131], ["C", 0.4994, 0.3377, 0.0115], ["C", 0.6675, 0.6692, 0.0146], ["C", 0.837, 0.0069, 0.0158], ["C", 0.6691, 0.1691, 0.012], ["C", 0.8321, 0.5004, 0.0133], ["C", 0.9995, 0.832, 0.0134], ["C", 0.0016, 0.3382, 0.0133], ["Si", 0.1661, 0.6674, 0.0537], ["Si", 0.3343, 0.0007, 0.0531], ["Si", 0.1677, 0.1678, 0.0544], ["Si", 0.3335, 0.5008, 0.0544], ["Si", 0.5009, 0.8342, 0.0539], ["Si", 0.4999, 0.3339, 0.0532], ["Si", 0.6662, 0.6663, 0.0546], ["Si", 0.8336, 0.0013, 0.0556], ["Si", 0.6669, 0.1671, 0.0534], ["Si", 0.8328, 0.4995, 0.0539], ["Si", 1.0, 0.8325, 0.0545], ["Si", 0.0002, 0.3347, 0.054], ["C", 0.1667, 0.5, 0.0677], ["C", 0.3333, 0.8333, 0.0677], ["C", 0.1667, 1.0, 0.0677], ["C", 0.3333, 0.3333, 0.0677], ["C", 0.5, 0.6667, 0.0677], ["C", 0.5, 0.1667, 0.0677], ["C", 0.6667, 0.5, 0.0677], ["C", 0.8333, 0.8333, 0.0677], ["C", 0.6667, 1.0, 0.0677], ["C", 0.8333, 0.3333, 0.0677], ["C", 0.0, 0.6667, 0.0677], ["C", 0.0, 0.1667, 0.0677], ["Si", 0.1667, 0.5, 0.1085], ["Si", 0.3333, 0.8333, 0.1085], ["Si", 0.1667, 1.0, 0.1085], ["Si", 0.3333, 0.3333, 0.1085], ["Si", 0.5, 0.6667, 0.1085], ["Si", 0.5, 0.1667, 0.1085], ["Si", 0.6667, 0.5, 0.1085], ["Si", 0.8333, 0.8333, 0.1085], ["Si", 0.6667, 1.0, 0.1085], ["Si", 0.8333, 0.3333, 0.1085], ["Si", 0.0, 0.6667, 0.1085], ["Si", 0.0, 0.1667, 0.1085], ["C", 0.1667, 0.6667, 0.1221], ["C", 0.3333, 0.0, 0.1221], ["C", 0.1667, 0.1667, 0.1221], ["C", 0.3333, 0.5, 0.1221], ["C", 0.5, 0.8333, 0.1221], ["C", 0.5, 0.3333, 0.1221], ["C", 0.6667, 0.6667, 0.1221], ["C", 0.8333, 0.0, 0.1221], ["C", 0.6667, 0.1667, 0.1221], ["C", 0.8333, 0.5, 0.1221], ["C", 0.0, 0.8333, 0.1221], ["C", 0.0, 0.3333, 0.1221], ["Si", 0.1667, 0.6667, 0.1628], ["Si", 0.3333, 0.0, 0.1628], ["Si", 0.1667, 0.1667, 0.1628], ["Si", 0.3333, 0.5, 0.1628], ["Si", 0.5, 0.8333, 0.1628], ["Si", 0.5, 0.3333, 0.1628], ["Si", 0.6667, 0.6667, 0.1628], ["Si", 0.8333, 0.0, 0.1628], ["Si", 0.6667, 0.1667, 0.1628], ["Si", 0.8333, 0.5, 0.1628], ["Si", 0.0, 0.8333, 0.1628], ["Si", 0.0, 0.3333, 0.1628], ["C", 1.0, 0.5, 0.1763], ["C", 0.1667, 0.8333, 0.1763], ["C", 0.0, 0.0, 0.1763], ["C", 0.1667, 0.3333, 0.1763], ["C", 0.3333, 0.6667, 0.1763], ["C", 0.3333, 0.1667, 0.1763], ["C", 0.5, 0.5, 0.1763], ["C", 0.6667, 0.8333, 0.1763], ["C", 0.5, 1.0, 0.1763], ["C", 0.6667, 0.3333, 0.1763], ["C", 0.8333, 0.6667, 0.1763], ["C", 0.8333, 0.1667, 0.1763], ["Si", 1.0, 0.5, 0.2171], ["Si", 0.1667, 0.8333, 0.2171], ["Si", 0.0, 0.0, 0.2171], ["Si", 0.1667, 0.3333, 0.2171], ["Si", 0.3333, 0.6667, 0.2171], ["Si", 0.3333, 0.1667, 0.2171], ["Si", 0.5, 0.5, 0.2171], ["Si", 0.6667, 0.8333, 0.2171], ["Si", 0.5, 1.0, 0.2171], ["Si", 0.6667, 0.3333, 0.2171], ["Si", 0.8333, 0.6667, 0.2171], ["Si", 0.8333, 0.1667, 0.2171], ["C", 0.1667, 0.6667, 0.2307], ["C", 0.3333, 0.0, 0.2307], ["C", 0.1667, 0.1667, 0.2307], ["C", 0.3333, 0.5, 0.2307], ["C", 0.5, 0.8333, 0.2307], ["C", 0.5, 0.3333, 0.2307], ["C", 0.6667, 0.6667, 0.2307], ["C", 0.8333, 0.0, 0.2307], ["C", 0.6667, 0.1667, 0.2307], ["C", 0.8333, 0.5, 0.2307], ["C", 0.0, 0.8333, 0.2307], ["C", 0.0, 0.3333, 0.2307], ["H", 0.1667, 0.6667, 0.2538], ["H", 0.3333, 0.0, 0.2538], ["H", 0.1667, 0.1667, 0.2538], ["H", 0.3333, 0.5, 0.2538], ["H", 0.5, 0.8333, 0.2538], ["H", 0.5, 0.3333, 0.2538], ["H", 0.6667, 0.6667, 0.2538], ["H", 0.8333, 0.0, 0.2538], ["H", 0.6667, 0.1667, 0.2538], ["H", 0.8333, 0.5, 0.2538], ["H", 0.0, 0.8333, 0.2538], ["H", 0.0, 0.3333, 0.2538], ["O", 0.7478, 0.5469, 0.8994], ["La", 0.3545, 0.0058, 0.9268], ["O", 0.3576, 0.2267, 0.7433], ["O", 0.4824, 0.9934, 0.6237], ["O", 0.2918, 0.9987, 0.8732], ["O", 0.1775, 0.9809, 0.7994], ["O", 0.4619, 0.7467, 0.7847], ["Zr", 0.7709, 0.4178, 0.791], ["La", 0.5455, 0.7941, 0.9358], ["O", 0.9652, 0.4959, 0.8077], ["O", 0.6921, 0.4139, 0.8317], ["La", 0.8507, 0.9171, 0.8686], ["O", 0.1996, 0.1605, 0.6875], ["O", 0.3321, 0.7916, 0.9106], ["O", 0.4696, 0.7769, 0.6808], ["La", 0.8814, 0.9208, 0.7287], ["La", 0.5415, 0.4152, 0.928], ["O", 0.6368, 0.4897, 0.7773], ["La", 0.2383, 0.3765, 0.725], ["O", 0.5026, 0.5175, 0.6274], ["O", 0.8171, 0.6574, 0.9654], ["O", 0.8399, 0.9444, 0.6833], ["O", 0.9765, 0.7915, 0.8515], ["O", 0.9729, 0.9226, 0.9111], ["La", 0.0593, 0.8703, 0.6561], ["La", 0.608, 0.0239, 0.6615], ["O", 0.0865, 0.8896, 0.7136], ["La", 0.6248, 0.4848, 0.7272], ["O", 0.6557, 0.7142, 0.7277], ["La", 0.2121, 0.589, 0.7958], ["La", 0.4741, 0.7901, 0.7331], ["O", 0.8475, 0.4596, 0.7465], ["O", 0.5111, 0.993, 0.9621], ["O", 0.8425, 0.6742, 0.6292], ["O", 0.7981, 0.2326, 0.6877], ["O", 0.9938, 0.0067, 0.6264], ["Zr", 0.2974, 0.0687, 0.7139], ["O", 0.3737, 0.5567, 0.8984], ["La", 0.2441, 0.6081, 0.6539], ["O", 0.3739, 0.2794, 0.892], ["O", 0.2781, 0.4199, 0.7791], ["La", 0.9557, 0.702, 0.9281], ["O", 0.7939, 0.5928, 0.6908], ["La", 0.6362, 0.9557, 0.8027], ["La", 0.1832, 0.5222, 0.9304], ["O", 0.1226, 0.4142, 0.6861], ["O", 0.6828, 0.2075, 0.7814], ["O", 0.0865, 0.6658, 0.677], ["Zr", 0.1849, 0.8946, 0.8391], ["O", 0.6658, 0.3351, 0.9628], ["O", 0.2907, 0.1211, 0.624], ["O", 0.7012, 0.9831, 0.7509], ["O", 0.9885, 0.4988, 0.9632], ["La", 0.5046, 0.5392, 0.8108], ["O", 0.3199, 0.1688, 0.9615], ["O", 0.4534, 0.4693, 0.6936], ["O", 0.362, 0.2746, 0.8232], ["O", 0.3636, 0.9562, 0.7417], ["O", 0.5857, 0.1982, 0.9055], ["O", 0.2244, 0.6036, 0.741], ["O", 0.4543, 0.128, 0.6853], ["La", 0.8442, 0.45, 0.6596], ["O", 0.5016, 0.5359, 0.9644], ["O", 0.0149, 0.1781, 0.7451], ["O", 0.1914, 0.7151, 0.8398], ["O", 0.1717, 0.3438, 0.9651], ["La", 0.5016, 0.2165, 0.8601], ["O", 0.4535, 0.0015, 0.8231], ["La", 0.0419, 0.11, 0.9433], ["La", 0.0006, 0.1889, 0.661], ["O", 0.1828, 0.3459, 0.6269], ["O", 0.3343, 0.6744, 0.9659], ["La", 0.6498, 0.6988, 0.6657], ["La", 0.4149, 0.7497, 0.8672], ["La", 0.1405, 0.186, 0.7975], ["O", 0.1571, 0.8433, 0.9625], ["O", 0.6487, 0.7914, 0.8323], ["La", 0.2168, 0.3298, 0.8705], ["O", 0.6489, 0.3298, 0.6278], ["O", 0.6449, 0.8931, 0.8909], ["O", 0.1788, 0.8117, 0.6248], ["O", 0.7206, 0.8613, 0.9676], ["La", 0.8237, 0.2255, 0.7362], ["La", 0.4162, 0.1098, 0.7825], ["La", 0.4124, 0.2975, 0.6552], ["O", 0.8232, 0.1706, 0.627], ["La", 0.0561, 0.6597, 0.7239], ["O", 0.0136, 0.1323, 0.8392], ["La", 0.9121, 0.5519, 0.8589], ["La", 0.8052, 0.2879, 0.929], ["O", 0.0423, 0.2617, 0.9086], ["O", 0.6539, 0.8422, 0.6272], ["O", 0.3103, 0.5286, 0.8367], ["O", 0.988, 0.5067, 0.9017], ["O", 0.855, 0.1641, 0.9646], ["O", 0.0184, 0.4997, 0.6254]]}, "structure_after_r2scan": {"lattice_angstrom": [[9.228, 5.328, 0.0], [-9.228, 5.328, 0.0], [0.0, 0.0, 46.392]], "sites_fractional": [["Si", 0.0022, 0.4968, 0.5907], ["Si", 0.1707, 0.8328, 0.5903], ["Si", 0.9997, 0.9962, 0.5913], ["Si", 0.1632, 0.3292, 0.592], ["Si", 0.334, 0.6672, 0.5818], ["Si", 0.3261, 0.16, 0.5898], ["Si", 0.5009, 0.4994, 0.5925], ["Si", 0.6661, 0.8319, 0.5926], ["Si", 0.4962, 0.0014, 0.5899], ["Si", 0.6642, 0.3301, 0.592], ["Si", 0.835, 0.6662, 0.5929], ["Si", 0.8312, 0.1645, 0.5924], ["C", 0.1658, 0.6643, 0.5759], ["C", 0.3317, 0.9984, 0.5757], ["C", 0.1631, 0.1655, 0.5769], ["C", 0.3328, 0.4978, 0.5781], ["C", 0.5015, 0.8345, 0.5769], ["C", 0.4977, 0.3318, 0.5782], ["C", 0.667, 0.6656, 0.5786], ["C", 0.8319, 0.9979, 0.5784], ["C", 0.6664, 0.166, 0.5775], ["C", 0.8337, 0.4986, 0.5787], ["C", 0.0008, 0.8305, 0.5776], ["C", 0.9986, 0.3298, 0.5775], ["Si", 0.1657, 0.6663, 0.5352], ["Si", 0.3328, 0.0002, 0.536], ["Si", 0.165, 0.1661, 0.5367], ["Si", 0.3331, 0.4987, 0.5359], ["Si", 0.5012, 0.8344, 0.5356], ["Si", 0.5003, 0.3333, 0.5372], ["Si", 0.6676, 0.6665, 0.5374], ["Si", 0.8333, 0.9996, 0.5373], ["Si", 0.667, 0.1672, 0.5369], ["Si", 0.8329, 0.4994, 0.5374], ["Si", 1.0, 0.833, 0.537], ["Si", 0.9988, 0.3314, 0.5369], ["C", 0.1667, 0.5, 0.523], ["C", 0.3333, 0.8333, 0.523], ["C", 0.1667, 1.0, 0.523], ["C", 0.3333, 0.3333, 0.523], ["C", 0.5, 0.6667, 0.523], ["C", 0.5, 0.1667, 0.523], ["C", 0.6667, 0.5, 0.523], ["C", 0.8333, 0.8333, 0.523], ["C", 0.6667, 1.0, 0.523], ["C", 0.8333, 0.3333, 0.523], ["C", 0.0, 0.6667, 0.523], ["C", 0.0, 0.1667, 0.523], ["Si", 0.1667, 0.5, 0.4822], ["Si", 0.3333, 0.8333, 0.4822], ["Si", 0.1667, 1.0, 0.4822], ["Si", 0.3333, 0.3333, 0.4822], ["Si", 0.5, 0.6667, 0.4822], ["Si", 0.5, 0.1667, 0.4822], ["Si", 0.6667, 0.5, 0.4822], ["Si", 0.8333, 0.8333, 0.4822], ["Si", 0.6667, 1.0, 0.4822], ["Si", 0.8333, 0.3333, 0.4822], ["Si", 0.0, 0.6667, 0.4822], ["Si", 0.0, 0.1667, 0.4822], ["C", 0.1667, 0.6667, 0.4686], ["C", 0.3333, 0.0, 0.4686], ["C", 0.1667, 0.1667, 0.4686], ["C", 0.3333, 0.5, 0.4686], ["C", 0.5, 0.8333, 0.4686], ["C", 0.5, 0.3333, 0.4686], ["C", 0.6667, 0.6667, 0.4686], ["C", 0.8333, 0.0, 0.4686], ["C", 0.6667, 0.1667, 0.4686], ["C", 0.8333, 0.5, 0.4686], ["C", 0.0, 0.8333, 0.4686], ["C", 0.0, 0.3333, 0.4686], ["Si", 0.1667, 0.6667, 0.4279], ["Si", 0.3333, 0.0, 0.4279], ["Si", 0.1667, 0.1667, 0.4279], ["Si", 0.3333, 0.5, 0.4279], ["Si", 0.5, 0.8333, 0.4279], ["Si", 0.5, 0.3333, 0.4279], ["Si", 0.6667, 0.6667, 0.4279], ["Si", 0.8333, 0.0, 0.4279], ["Si", 0.6667, 0.1667, 0.4279], ["Si", 0.8333, 0.5, 0.4279], ["Si", 0.0, 0.8333, 0.4279], ["Si", 0.0, 0.3333, 0.4279], ["C", 1.0, 0.5, 0.4144], ["C", 0.1667, 0.8333, 0.4144], ["C", 0.0, 0.0, 0.4144], ["C", 0.1667, 0.3333, 0.4144], ["C", 0.3333, 0.6667, 0.4144], ["C", 0.3333, 0.1667, 0.4144], ["C", 0.5, 0.5, 0.4144], ["C", 0.6667, 0.8333, 0.4144], ["C", 0.5, 1.0, 0.4144], ["C", 0.6667, 0.3333, 0.4144], ["C", 0.8333, 0.6667, 0.4144], ["C", 0.8333, 0.1667, 0.4144], ["Si", 1.0, 0.5, 0.3736], ["Si", 0.1667, 0.8333, 0.3736], ["Si", 0.0, 0.0, 0.3736], ["Si", 0.1667, 0.3333, 0.3736], ["Si", 0.3333, 0.6667, 0.3736], ["Si", 0.3333, 0.1667, 0.3736], ["Si", 0.5, 0.5, 0.3736], ["Si", 0.6667, 0.8333, 0.3736], ["Si", 0.5, 1.0, 0.3736], ["Si", 0.6667, 0.3333, 0.3736], ["Si", 0.8333, 0.6667, 0.3736], ["Si", 0.8333, 0.1667, 0.3736], ["C", 0.1667, 0.6667, 0.36], ["C", 0.3333, 0.0, 0.36], ["C", 0.1667, 0.1667, 0.36], ["C", 0.3333, 0.5, 0.36], ["C", 0.5, 0.8333, 0.36], ["C", 0.5, 0.3333, 0.36], ["C", 0.6667, 0.6667, 0.36], ["C", 0.8333, 0.0, 0.36], ["C", 0.6667, 0.1667, 0.36], ["C", 0.8333, 0.5, 0.36], ["C", 0.0, 0.8333, 0.36], ["C", 0.0, 0.3333, 0.36], ["H", 0.1667, 0.6667, 0.337], ["H", 0.3333, 0.0, 0.337], ["H", 0.1667, 0.1667, 0.337], ["H", 0.3333, 0.5, 0.337], ["H", 0.5, 0.8333, 0.337], ["H", 0.5, 0.3333, 0.337], ["H", 0.6667, 0.6667, 0.337], ["H", 0.8333, 0.0, 0.337], ["H", 0.6667, 0.1667, 0.337], ["H", 0.8333, 0.5, 0.337], ["H", 0.0, 0.8333, 0.337], ["H", 0.0, 0.3333, 0.337], ["Si", 0.0003, 0.5022, 0.9987], ["Si", 0.1722, 0.8372, 0.9987], ["Si", 0.9996, 0.999, 0.0103], ["Si", 0.167, 0.3395, 0.0008], ["Si", 0.3371, 0.6703, 0.9996], ["Si", 0.33, 0.1661, 0.998], ["Si", 0.4977, 0.5021, 0.999], ["Si", 0.6734, 0.8332, 0.0002], ["Si", 0.5009, 0.005, 0.9991], ["Si", 0.6654, 0.337, 0.9975], ["Si", 0.8285, 0.664, 0.9983], ["Si", 0.836, 0.1682, 1.0], ["C", 0.1679, 0.669, 0.0127], ["C", 0.3341, 0.003, 0.0131], ["C", 0.1667, 0.1692, 0.0139], ["C", 0.3338, 0.5027, 0.014], ["C", 0.505, 0.838, 0.0126], ["C", 0.4974, 0.3331, 0.0119], ["C", 0.6664, 0.6655, 0.0137], ["C", 0.8341, 0.0021, 0.0151], ["C", 0.6689, 0.1705, 0.0123], ["C", 0.8329, 0.5011, 0.0125], ["C", 0.9999, 0.8311, 0.0128], ["C", 0.9994, 0.3358, 0.0136], ["Si", 0.1671, 0.667, 0.0535], ["Si", 0.3342, 0.0006, 0.0537], ["Si", 0.1677, 0.168, 0.0552], ["Si", 0.3334, 0.501, 0.0541], ["Si", 0.5006, 0.8338, 0.0536], ["Si", 0.4999, 0.3328, 0.0532], ["Si", 0.6659, 0.6653, 0.0539], ["Si", 0.8323, 0.0005, 0.0557], ["Si", 0.6672, 0.1681, 0.0534], ["Si", 0.8325, 0.4995, 0.0534], ["Si", 0.9997, 0.8313, 0.0549], ["Si", 0.9996, 0.3346, 0.054], ["C", 0.1667, 0.5, 0.0677], ["C", 0.3333, 0.8333, 0.0677], ["C", 0.1667, 1.0, 0.0677], ["C", 0.3333, 0.3333, 0.0677], ["C", 0.5, 0.6667, 0.0677], ["C", 0.5, 0.1667, 0.0677], ["C", 0.6667, 0.5, 0.0677], ["C", 0.8333, 0.8333, 0.0677], ["C", 0.6667, 1.0, 0.0677], ["C", 0.8333, 0.3333, 0.0677], ["C", 0.0, 0.6667, 0.0677], ["C", 0.0, 0.1667, 0.0677], ["Si", 0.1667, 0.5, 0.1085], ["Si", 0.3333, 0.8333, 0.1085], ["Si", 0.1667, 1.0, 0.1085], ["Si", 0.3333, 0.3333, 0.1085], ["Si", 0.5, 0.6667, 0.1085], ["Si", 0.5, 0.1667, 0.1085], ["Si", 0.6667, 0.5, 0.1085], ["Si", 0.8333, 0.8333, 0.1085], ["Si", 0.6667, 1.0, 0.1085], ["Si", 0.8333, 0.3333, 0.1085], ["Si", 0.0, 0.6667, 0.1085], ["Si", 0.0, 0.1667, 0.1085], ["C", 0.1667, 0.6667, 0.1221], ["C", 0.3333, 0.0, 0.1221], ["C", 0.1667, 0.1667, 0.1221], ["C", 0.3333, 0.5, 0.1221], ["C", 0.5, 0.8333, 0.1221], ["C", 0.5, 0.3333, 0.1221], ["C", 0.6667, 0.6667, 0.1221], ["C", 0.8333, 0.0, 0.1221], ["C", 0.6667, 0.1667, 0.1221], ["C", 0.8333, 0.5, 0.1221], ["C", 0.0, 0.8333, 0.1221], ["C", 0.0, 0.3333, 0.1221], ["Si", 0.1667, 0.6667, 0.1628], ["Si", 0.3333, 0.0, 0.1628], ["Si", 0.1667, 0.1667, 0.1628], ["Si", 0.3333, 0.5, 0.1628], ["Si", 0.5, 0.8333, 0.1628], ["Si", 0.5, 0.3333, 0.1628], ["Si", 0.6667, 0.6667, 0.1628], ["Si", 0.8333, 0.0, 0.1628], ["Si", 0.6667, 0.1667, 0.1628], ["Si", 0.8333, 0.5, 0.1628], ["Si", 0.0, 0.8333, 0.1628], ["Si", 0.0, 0.3333, 0.1628], ["C", 1.0, 0.5, 0.1763], ["C", 0.1667, 0.8333, 0.1763], ["C", 0.0, 0.0, 0.1763], ["C", 0.1667, 0.3333, 0.1763], ["C", 0.3333, 0.6667, 0.1763], ["C", 0.3333, 0.1667, 0.1763], ["C", 0.5, 0.5, 0.1763], ["C", 0.6667, 0.8333, 0.1763], ["C", 0.5, 1.0, 0.1763], ["C", 0.6667, 0.3333, 0.1763], ["C", 0.8333, 0.6667, 0.1763], ["C", 0.8333, 0.1667, 0.1763], ["Si", 1.0, 0.5, 0.2171], ["Si", 0.1667, 0.8333, 0.2171], ["Si", 0.0, 0.0, 0.2171], ["Si", 0.1667, 0.3333, 0.2171], ["Si", 0.3333, 0.6667, 0.2171], ["Si", 0.3333, 0.1667, 0.2171], ["Si", 0.5, 0.5, 0.2171], ["Si", 0.6667, 0.8333, 0.2171], ["Si", 0.5, 1.0, 0.2171], ["Si", 0.6667, 0.3333, 0.2171], ["Si", 0.8333, 0.6667, 0.2171], ["Si", 0.8333, 0.1667, 0.2171], ["C", 0.1667, 0.6667, 0.2307], ["C", 0.3333, 0.0, 0.2307], ["C", 0.1667, 0.1667, 0.2307], ["C", 0.3333, 0.5, 0.2307], ["C", 0.5, 0.8333, 0.2307], ["C", 0.5, 0.3333, 0.2307], ["C", 0.6667, 0.6667, 0.2307], ["C", 0.8333, 0.0, 0.2307], ["C", 0.6667, 0.1667, 0.2307], ["C", 0.8333, 0.5, 0.2307], ["C", 0.0, 0.8333, 0.2307], ["C", 0.0, 0.3333, 0.2307], ["H", 0.1667, 0.6667, 0.2538], ["H", 0.3333, 0.0, 0.2538], ["H", 0.1667, 0.1667, 0.2538], ["H", 0.3333, 0.5, 0.2538], ["H", 0.5, 0.8333, 0.2538], ["H", 0.5, 0.3333, 0.2538], ["H", 0.6667, 0.6667, 0.2538], ["H", 0.8333, 0.0, 0.2538], ["H", 0.6667, 0.1667, 0.2538], ["H", 0.8333, 0.5, 0.2538], ["H", 0.0, 0.8333, 0.2538], ["H", 0.0, 0.3333, 0.2538], ["O", 0.8158, 0.6287, 0.8924], ["La", 0.351, 0.0375, 0.9251], ["O", 0.3769, 0.1964, 0.7417], ["O", 0.4866, 0.9962, 0.6243], ["O", 0.3089, 0.0133, 0.871], ["O", 0.2185, 0.9591, 0.7975], ["O", 0.4798, 0.7174, 0.7866], ["Zr", 0.7976, 0.3897, 0.7907], ["La", 0.5511, 0.8615, 0.9356], ["O", 0.0018, 0.5076, 0.8021], ["O", 0.7331, 0.3989, 0.8323], ["La", 0.8708, 0.8587, 0.871], ["O", 0.2084, 0.123, 0.6889], ["O", 0.3355, 0.7622, 0.9074], ["O", 0.4714, 0.745, 0.6817], ["La", 0.8993, 0.8877, 0.7306], ["La", 0.587, 0.5067, 0.9225], ["O", 0.6241, 0.404, 0.7774], ["La", 0.2465, 0.3357, 0.7267], ["O", 0.4923, 0.5001, 0.6279], ["O", 0.8308, 0.6648, 0.9633], ["O", 0.8634, 0.8917, 0.6833], ["O", 0.024, 0.7861, 0.8464], ["O", 0.0681, 0.9457, 0.9133], ["La", 0.0426, 0.823, 0.6586], ["La", 0.6018, 0.9867, 0.6613], ["O", 0.099, 0.8504, 0.7169], ["La", 0.6258, 0.4421, 0.7269], ["O", 0.6794, 0.6763, 0.7316], ["La", 0.2391, 0.5533, 0.7979], ["La", 0.4926, 0.7549, 0.7345], ["O", 0.854, 0.4249, 0.7447], ["O", 0.4988, 0.0146, 0.9639], ["O", 0.8382, 0.6708, 0.6284], ["O", 0.8019, 0.1691, 0.6889], ["O", 0.0013, 0.9887, 0.6263], ["Zr", 0.3114, 0.0327, 0.7141], ["O", 0.3858, 0.5109, 0.8996], ["La", 0.2415, 0.5572, 0.6574], ["O", 0.4533, 0.284, 0.8968], ["O", 0.3026, 0.3816, 0.7801], ["La", 0.9993, 0.6993, 0.9299], ["O", 0.7429, 0.5063, 0.6834], ["La", 0.6579, 0.9228, 0.8042], ["La", 0.2012, 0.5052, 0.9298], ["O", 0.1134, 0.3726, 0.6886], ["O", 0.7243, 0.1802, 0.7853], ["O", 0.0819, 0.6233, 0.6798], ["Zr", 0.2379, 0.8846, 0.8373], ["O", 0.6651, 0.3424, 0.9621], ["O", 0.3045, 0.1412, 0.6241], ["O", 0.716, 0.948, 0.752], ["O", 0.0001, 0.4995, 0.9633], ["La", 0.5242, 0.493, 0.8116], ["O", 0.298, 0.1533, 0.9633], ["O", 0.4475, 0.4479, 0.6952], ["O", 0.3961, 0.2426, 0.8245], ["O", 0.395, 0.9338, 0.7413], ["O", 0.6056, 0.1235, 0.9045], ["O", 0.2455, 0.5675, 0.743], ["O", 0.4721, 0.1039, 0.6859], ["La", 0.8507, 0.3937, 0.6604], ["O", 0.4939, 0.5094, 0.9644], ["O", 0.0273, 0.1394, 0.7484], ["O", 0.2278, 0.6922, 0.8413], ["O", 0.1628, 0.3318, 0.9661], ["La", 0.5474, 0.1909, 0.8605], ["O", 0.4785, 0.9827, 0.8251], ["La", 0.0401, 0.0966, 0.9447], ["La", 0.0066, 0.147, 0.6612], ["O", 0.1689, 0.3369, 0.6274], ["O", 0.3465, 0.6755, 0.9648], ["La", 0.6505, 0.6661, 0.6646], ["La", 0.4396, 0.7019, 0.8681], ["La", 0.1604, 0.1484, 0.7993], ["O", 0.1723, 0.8457, 0.9638], ["O", 0.674, 0.7607, 0.834], ["La", 0.248, 0.2729, 0.8731], ["O", 0.6599, 0.3271, 0.6274], ["O", 0.6601, 0.8196, 0.8957], ["O", 0.1809, 0.8173, 0.6246], ["O", 0.7089, 0.8483, 0.9662], ["La", 0.8402, 0.188, 0.7371], ["La", 0.454, 0.1005, 0.7815], ["La", 0.4422, 0.2789, 0.6576], ["O", 0.8311, 0.1672, 0.628], ["La", 0.079, 0.625, 0.7277], ["O", 0.0451, 0.1038, 0.8409], ["La", 0.9569, 0.5547, 0.857], ["La", 0.8018, 0.2884, 0.9317], ["O", 0.0802, 0.2468, 0.9091], ["O", 0.6503, 0.8299, 0.6275], ["O", 0.3322, 0.4787, 0.8388], ["O", 0.9849, 0.4841, 0.9028], ["O", 0.8456, 0.1548, 0.9648], ["O", 0.0258, 0.5039, 0.6255]]}, "definitions": "The barrier for holes is the channel's valence edge less the insulator's, and that for electrons is the insulator's conduction edge less the channel's. By our own rule, the glass's valence edge passes over one filled level for every 20 anions, which in oxides usually puts it 0.2 to 0.7 eV under the highest, and with nitrogen can put it further. Its conduction edge passes over up to as many empty levels that are spread over fewer than ten atoms.", "run_times": ["r²SCAN and HSE06 on the channel's crystal (8 atoms): 8 s on 16 vCPUs (Intel Xeon).", "melt, quench and vibrations of the glass with PET-MAD, 6 runs (92 atoms): 1,346 to 2,226 s each on 4 vCPUs (AMD EPYC).", "r²SCAN relaxation of the glass in the DFT code, 6 runs (92 atoms): 296 to 988 s each on 16 vCPUs (AMD EPYC, Intel Xeon).", "levels of the glass in the DFT code, once with HSE06 and twice with dielectric-dependent PBE0, 6 runs (92 atoms): 270 to 587 s each on 16 vCPUs (AMD EPYC, Intel Xeon).", "melt and quench of the insulator on the channel with PET-MAD, 10 runs (264 atoms): 1,138 to 2,673 s each on 16 vCPUs (AMD EPYC).", "r²SCAN relaxation of the stack in the DFT code, 10 runs (360 atoms): 321 to 1,353 s each on 16 vCPUs (Intel Xeon)."]}